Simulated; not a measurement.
{"formula": "GeSi7O16", "space_group": "P3_121", "property": "vacancy", "of": {"defect": "O vacancy", "site": ["O", "6c", 0.0569, 0.8515, 0.28], "charge": 0}, "method": {"name": "r²SCAN supercell, relaxed in a fixed cell", "program": "dft", "known_error": "In 25 pure metals the vacancy's energy was 0.3 eV from the measured one on average and up to 1.1 eV off, and O's in twelve oxides 0.8 eV and up to 1.9; no alloy or metallic compound was checked, and of magnetic compounds only two oxides, whose O vacancies were 0.3 and 0.9 eV too high."}, "notes": ["It is in a supercell of 72 atoms that repeats every 9.9 Å.", "In the compound the chemical potential of O is at most its element's, and wherever it is lower, the vacancy costs less by as much.", "Only the neutral defect was calculated, though in a crystal with a gap a charged one may cost less.", "An element's sites are numbered in the order in which the structure lists them.", "The remaining notes are on the crystal's structure and ground state.", "The gap in r²SCAN is typically 20 to 30% too narrow, by our tests."], "structure": {"cell": {"a": 9.863, "c": 10.869}, "sites": [["Ge", "3a", 0.2342, 0, "1/3"], ["Si", "3a", 0.7353, 0, "1/3"], ["Si", "3b", 0.236, 0, "5/6"], ["Si", "3b", 0.7286, 0, "5/6"], ["Si", "6c", 0.2319, 0.5015, 0.3364], ["Si", "6c", 0.2345, 0.501, 0.8372], ["O", "6c", 0.0569, 0.8515, 0.28], ["O", "6c", 0.0657, 0.3689, 0.7857], ["O", "6c", 0.0721, 0.3667, 0.2747], ["O", "6c", 0.0735, 0.8663, 0.7739], ["O", "6c", 0.1336, 0.7057, 0.6092], ["O", "6c", 0.1417, 0.7081, 0.1136], ["O", "6c", 0.2057, 0.6379, 0.3937], ["O", "6c", 0.2106, 0.6373, 0.8961]], "relaxed_in": "r²SCAN", "starting_structure": "an ordered model of a disordered alloy, made by putting other elements into a structure from the Materials Project or the Crystallography Open Database and relaxing it with the learned potential PET-OMat"}, "values": {"formation_energy_with_its_atom_put_in_its_element_eV": 4.17, "the_same_with_no_atom_moved_eV": 5.48, "element_as": "O₂ molecules", "change_of_net_moment_muB": 0.0}, "ground_state": {"method": "r²SCAN", "program": "dft", "energy_above_hull_meV_per_atom": 13, "magnetic_order": "none"}, "notes_on_the_results": {"notes": ["Of the sites that DFT relaxed, the cheapest is O1.", "Relaxing moves the nearest atoms: 1 Si by 0.26 Å inwards; 1 Ge by 0.30 Å inwards. The distances that shorten by 0.4 Å or more, to under 3.6 Å, are 1 Ge–Si from 3.10 to 2.46 Å, 1 Ge–O from 3.97 to 3.43 Å, 1 Ge–O from 4.21 to 3.44 Å and 1 O–Si from 4.08 to 3.59 Å.", "The crystal's gap in r²SCAN is 6.07 eV, and the vacancy leaves 2.0 electrons in it, about 0.4 eV above the valence band.", "A learned potential (PET-OMat) gave DFT its first guesses, and found no other low minimum by pushing the atoms around this vacancy. From the undistorted crystal, DFT reached the same energy. Also relaxed: O2, 0.10 eV higher (its largest move is Ge's 0.50 Å, its shortest new contact is Ge–Si at 2.46 Å and its highest filled level lies about 0.4 eV above the valence band). Further sites were relaxed only with that potential, which puts O8, O5, O4 and 3 more higher, though it can misrank them."]}, "run_times": {"this_property": ["The learned potential PET-OMat, relaxations of a supercell with a vacancy (71 atoms, 8 defect positions): 2.9 min on 16 vCPUs (AMD EPYC).", "r²SCAN relaxation in a fixed cell, 5 runs (9 k-points): from 26 s (71 atoms, 6 steps) to 35 s (71 atoms, 8 steps) on 16 vCPUs (AMD EPYC), summing to 2.5 min.", "r²SCAN single point, 13 runs: from 17 s (72 atoms, 18 k-points) to 34 s (71 atoms, 9 k-points, spin-polarised) on 16 vCPUs (AMD EPYC), summing to 5.6 min.", "r²SCAN single point (72 atoms, 9 k-points): 26 s on 4 vCPUs (AMD EPYC).", "Together these used 3.0 vCPU-hours.", "Its runs, timed or not, include those on the perfect crystal, but not any shared ones behind its element's energy."]}}